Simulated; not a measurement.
{"formula": "Mn2FeWO6", "space_group": "P1", "property": "surface energy and band edges", "of": {"face": "(1 1 -1)", "terminations": ["O, with O at 0.32 Å and O at 0.47 Å beneath it as cut", "O, with O at 0.12 Å and O at 0.42 Å beneath it as cut"]}, "method": {"name": "r²SCAN+U (U = 1.7 eV on Mn, 2.5 eV on Fe and 3 eV on W) on a slab", "program": "dft"}, "notes": ["Those differ slightly, which adds to the error of any difference between the runs, and can by itself fail a check.", "The slab's two sides differ, so its energy and stress are their means, and any pair of numbers is in the order of the terminations.", "With a U, the d or f electrons at a face may have several states, and no other was sought.", "The slab is bare and stoichiometric. A learned potential (PET-OMat) chose its cut.", "The values leave out spin–orbit coupling.", "The remaining notes are on the crystal's structure and ground state.", "In our tests on oxides, the gap in r²SCAN with a U missed measured ones by 0.5 eV on average, and was about as often too wide as too narrow.", "With spin–orbit coupling a gap in r²SCAN+U is usually too narrow, so it needn't be nearer the real one than the gap without.", "r²SCAN+U can choose the wrong magnetic order, or give one to a crystal that really has none.", "With a U, an order of the d orbitals can distort a crystal far more than it really does."], "caution": "Some of these results are doubtful; see the notes after them.", "structure": {"cell": {"a": 5.286, "b": 5.292, "c": 5.53, "alpha": 117.43, "beta": 91.47, "gamma": 119.3}, "sites": [["Mn", "1a", 0, 0, 0], ["Mn", "1a", 0.4925, 0.9879, 0.4834], ["Fe", "1a", 0.7721, 0.546, 0.3276], ["W", "1a", 0.2813, 0.5623, 0.8448], ["O", "1a", 0.0815, 0.7247, 0.1225], ["O", "1a", 0.1635, 0.7041, 0.6335], ["O", "1a", 0.399, 0.4705, 0.1296], ["O", "1a", 0.5326, 0.4598, 0.6458], ["O", "1a", 0.6447, 0.0334, 0.1155], ["O", "1a", 0.9291, 0.1088, 0.6478]], "relaxed_in": "r²SCAN+U (U = 1.7 eV on Mn, 2.5 eV on Fe and 3 eV on W)", "starting_structure": "a calculated one from the Materials Project", "slab": {"atoms": 120, "thickness_A": 16.0, "surface_cell": {"a": 9.13, "b": 9.69, "gamma": 106.7}}}, "values": {"mean_surface_energy_J_per_m2": null, "ionisation_energy_eV": null, "electron_affinity_eV": null}, "ground_state": {"method": "r²SCAN+U", "program": "dft", "energy_above_hull_meV_per_atom": 33, "magnetic_order": "antiferromagnetic"}, "notes_on_the_results": {"notes": ["As cut, the slab has an electric field inside, from a polar cut or from charge that passes between its sides, and it wasn't relaxed. Another termination of this face needn't have one. Such a field tilts a slab's levels, and makes its energy depend on its thickness. So its figures are unreliable, and none is given as a value.", "The cut breaks 9.4 Mn–O (2.07 to 2.41 Å), 4.7 Fe–O (2.10 to 2.28 Å) and 4.7 W–O (1.88 to 1.97 Å) bonds per nm², for the two new faces together.", "The remaining notes are on the crystal's structure and ground state.", "The crystal's relaxation began in space group R3 with 10 atoms in the primitive cell, and didn't keep that symmetry.", "The lowest calculated mixture of competing phases rests on the fitted energy of Fe, with which that metal's compounds are usually off by 0.1 eV for each of its atoms, and seldom by over 0.3. Alloys and other metal-rich compounds of Fe are left out in r²SCAN+U, and one of them might lower the mixture."], "on_the_method": {"known_error": "None applies, since it gives no value."}}, "run_times": {"this_property": ["The learned potential PET-OMat, first guess at the structure, which DFT may not use (20 atoms): 15 s on 4 vCPUs (AMD EPYC).", "The learned potential PET-OMat, screening and relaxations of candidate slabs, 5 runs: from 73 s (at most 96 atoms, 1 face) to 5.9 min (at most 96 atoms, 13 faces) on 16 vCPUs, summing to 13 min.", "r²SCAN+U single point, 10 runs (spin-polarised): from 15 s (20 atoms, 48 k-points) to 13 min (120 atoms, 8 k-points, cell with vacuum) on 16 vCPUs (AMD EPYC), summing to 25 min.", "r²SCAN+U single point, 2 runs (120 atoms, 44 k-points, spin-polarised, cell with vacuum): 28 to 48 min each on 32 vCPUs (AMD EPYC).", "r²SCAN+U relaxation in a fixed cell, 3 runs (spin-polarised): from 49 s (20 atoms, 48 k-points, 6 steps) to 4.9 min (60 atoms, 16 k-points, cell with vacuum, 8 steps) on 16 vCPUs (AMD EPYC), summing to 9.3 min.", "r²SCAN+U single point with band energies, 2 runs (spin-polarised): 12 s (20 atoms, 32 k-points, bands at 1 k-point) and 3.7 min (60 atoms, 16 k-points, bands at 38 k-points, cell with vacuum) on 16 vCPUs (AMD EPYC).", "HSE06 single point with band energies (20 atoms, 32 k-points, bands at 3 k-points, spin-polarised): 94 s on 16 vCPUs (AMD EPYC).", "PBEsol+U single point, 2 runs (20 atoms, 12 k-points, spin-polarised): 16 to 17 s each on 4 vCPUs (AMD EPYC).", "PBEsol+U search for the lowest filling of the orbitals (20 atoms, 12 k-points, spin-polarised, light settings): 68 s on 4 vCPUs (AMD EPYC).", "HSE06 single point with band energies (20 atoms, 32 k-points, bands at 3 k-points, spin-polarised): 8.3 min on 16 vCPUs (AMD EPYC).", "HSE06 single point (40 atoms, 9 k-points, spin-polarised, cell with vacuum): 45 min on 16 vCPUs (AMD EPYC).", "r²SCAN+U single point, with its SCF unconverged, 4 runs (120 atoms, spin-polarised, cell with vacuum): from 36 min (8 k-points) to 8.8 h (44 k-points) on 32 vCPUs, summing to 14 h.", "r²SCAN+U single point, 2 runs (120 atoms, 8 k-points, spin-polarised, cell with vacuum): 2.5 to 4.5 h each on 32 vCPUs (AMD EPYC).", "r²SCAN+U single point, out of memory (120 atoms, 44 k-points, spin-polarised, cell with vacuum): 35 s on 32 vCPUs (Intel Xeon).", "r²SCAN+U single point (120 atoms, 9 k-points, spin-polarised, cell with vacuum): 15 min on 32 vCPUs (AMD EPYC).", "r²SCAN+U single point (20 atoms, 81 k-points, spin-polarised): 17 s on 16 vCPUs (AMD EPYC).", "Together these used 738 vCPU-hours.", "These runs were for 5 cuts of its faces together."]}}